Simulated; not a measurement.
{"formula": "Tl2HgUI6", "space_group": "P1", "property": "electric field gradients and quadrupole couplings", "method": {"name": "r²SCAN+U (U = 1 eV on uranium)", "program": "dft", "known_error": "These runs use the DFT code's usual PAW data, as the ground state did."}, "notes": ["The gradients are for atoms at rest. Vzz is the tensor's principal value of largest size. A coupling is the size of eQVzz/h, for the isotope's tabulated quadrupole moment Q (Stone, IAEA, INDC(NDS)-0833, 2021). A site's number counts its element's sites in the structure's order.", "Spin–orbit coupling is left out, which can move the gradients at and beside Tl, Hg, U and I. In our tests it moved some heavy elements' by next to nothing, and Bi's in Bi₂Se₃ by over half.", "We haven't compared a gradient at Tl1, Tl2 and Hg with measurement, so the known error doesn't cover it.", "The gradients are those of the magnetic state, whose order, uneven filling of the orbitals or slight distortion can give a site a gradient or an asymmetry that the structure's symmetry forbids. Where it makes a site's atoms differ, the largest is given. An NQR line leaves out the hyperfine field of that order, which would split it.", "The remaining notes are on the crystal's structure and ground state.", "The ground state's moments on uranium are the spins alone, without the orbital moments that spin–orbit coupling brings. The real moments on uranium, and their order, may be quite different, or they may vanish.", "In our tests on UO₂, CeO₂ and CeF₃, the gap in r²SCAN+U was about 1 to 3 eV too narrow (against the measured gaps in Chen and Kaltsoyannis, J. Phys. Chem. C 126, 11426, 2022; Lukens et al., Chemical Science, 2023; and Itoh et al., Journal of Luminescence, 2009).", "r²SCAN+U can choose the wrong magnetic order, or give one to a crystal that really has none."], "caution": "Some of these results are doubtful; see the notes after them.", "values": {"sites": {"Tl1": {"Vzz_1e21_V_per_m2": 2.74, "asymmetry": 0.89}, "Tl2": {"Vzz_1e21_V_per_m2": 5.81, "asymmetry": 0.51}, "Hg": {"Vzz_1e21_V_per_m2": -1.49, "asymmetry": 0.99, "isotope": "201Hg", "quadrupole_coupling_size_MHz": 13.9, "highest_NQR_line_MHz": 8.02}, "U": {"Vzz_1e21_V_per_m2": null}, "I1": {"Vzz_1e21_V_per_m2": 10.2, "asymmetry": 0.47, "isotope": "127I", "quadrupole_coupling_size_MHz": 170, "highest_NQR_line_MHz": 49.1}, "I2": {"Vzz_1e21_V_per_m2": -15.2, "asymmetry": 0.24, "isotope": "127I", "quadrupole_coupling_size_MHz": 252, "highest_NQR_line_MHz": 74.8}, "I3": {"Vzz_1e21_V_per_m2": -14.2, "asymmetry": 0.4, "isotope": "127I", "quadrupole_coupling_size_MHz": 236, "highest_NQR_line_MHz": 68.6}, "I4": {"Vzz_1e21_V_per_m2": -16.9, "asymmetry": 0.99, "isotope": "127I", "quadrupole_coupling_size_MHz": 282, "highest_NQR_line_MHz": 74.7}, "I5": {"Vzz_1e21_V_per_m2": -13.6, "asymmetry": 0.53, "isotope": "127I", "quadrupole_coupling_size_MHz": 226, "highest_NQR_line_MHz": 64.7}, "I6": {"Vzz_1e21_V_per_m2": -17.0, "asymmetry": 0.58, "isotope": "127I", "quadrupole_coupling_size_MHz": 282, "highest_NQR_line_MHz": 80.0}}}, "structure": {"cell": {"a": 8.037, "b": 8.235, "c": 8.804, "alpha": 70.86, "beta": 79.11, "gamma": 65.58}, "sites": [["Tl", "1a", 0, 0, 0], ["Tl", "1a", 0.3318, 0.577, 0.4301], ["Hg", "1a", 0.9293, 0.9186, 0.4333], ["U", "1a", 0.3499, 0.372, 0.9543], ["I", "1a", 0.0544, 0.5279, 0.1941], ["I", "1a", 0.0648, 0.4012, 0.7562], ["I", "1a", 0.3184, 0.762, 0.7474], ["I", "1a", 0.3865, 0.9781, 0.148], ["I", "1a", 0.631, 0.359, 0.1443], ["I", "1a", 0.6468, 0.2109, 0.7161]], "relaxed_in": "r²SCAN+U (U = 1 eV on uranium)", "starting_structure": "a calculated one from the Alexandria database"}, "ground_state": {"method": "r²SCAN+U", "program": "dft", "energy_above_hull_meV_per_atom": 75, "magnetic_order": "ferromagnetic", "kind_of_order_is_decided_in_this_method": false}, "notes_on_the_results": {"notes": ["In 10²¹ V/m², Vzz comes out as −10.0 (asymmetry 0.26) at U. That isn't given as a value, since the f shell may be partly filled, and this calculation can't be relied on for which of its orbitals are filled.", "Where the asymmetry is near 1, Vzz's sign and axis say little.", "The remaining notes are on the crystal's structure and ground state.", "The crystal's relaxation moved far from the starting structure.", "The crystal's relaxation began in space group R3 with 10 atoms in the primitive cell, and didn't keep that symmetry.", "The magnetic order is undecided, since the lowest states are too close to rank with confidence. The spins lie 8.0 Å or more apart and hardly couple, so they would be paramagnetic at all but the lowest temperatures.", "The electrons with a U may settle in several states, and this is the lowest that a search found in this cell. An order of f orbitals can distort a crystal far more here than it really does."]}, "run_times": {"this_property": ["r²SCAN+U single point with electric field gradients (10 atoms, 96 k-points, spin-polarised): 3.8 min on 16 vCPUs (Intel Xeon)."]}}